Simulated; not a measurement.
{"formula": "CuInTe2", "space_group": "I-42d", "property": "lattice thermal conductivity", "of": {"temperature_K": 600}, "method": {"name": "the phonons' Boltzmann equation with three-phonon, four-phonon and isotope scattering, and wave-like tunnelling between branches, on forces from r²SCAN+rVV10", "program": "The DFT code, phono3py 4.13 and FourPhonon 1.3, with our own scripts for the force constants", "known_error": "In our tests near 300 K, some in PBEsol, crystals that were too anharmonic for this method or had imaginary modes came out at 0.3 to 4 times the measured value."}, "notes": ["Wavevectors q are in the reciprocal axes of the conventional cell.", "The values leave out spin–orbit coupling.", "The remaining notes are on the crystal's structure and ground state.", "The ground state's two gaps alone don't show whether spin–orbit coupling has inverted the bands.", "r²SCAN+rVV10 puts Cu's and Ag's filled d levels too high, so such a compound's gap is typically 0.6 to 1.1 eV too narrow, and can close.", "With spin–orbit coupling a gap in r²SCAN+rVV10 is usually too narrow, unless the bands are inverted, so it needn't be nearer the real one than the gap without."], "caution": "Some of these results are doubtful; see the notes after them.", "structure": {"cell": {"a": 6.199, "c": 12.415}, "sites": [["Cu", "4a", 0, 0, 0], ["In", "4b", 0, 0, 0.5], ["Te", "8d", 0.2156, 0.25, 0.125]], "relaxed_in": "r²SCAN+rVV10", "starting_structure": "a measured one from the Crystallography Open Database"}, "values": {"conductivity_W_per_m_K": null}, "measured": ["The measured thermal conductivity of the lattice is 5.64 W/(m K), at room temperature, by laser flash, on a polycrystal (Xie et al., Energy & Environmental Science, 2020).", "Defects scatter too, so a real sample's value tends to lie below a perfect crystal's."], "ground_state": {"method": "r²SCAN+rVV10", "program": "dft", "energy_above_hull_meV_per_atom": 0, "magnetic_order": "none"}, "notes_on_the_results": {"notes": ["The conductivity isn't settled at 600 K, since in displacements as large as thermal motion's the cubic forces are 31.7% of the harmonic ones, and we trust this perturbation theory only up to 30%. The fitted force constants give no imaginary phonon.", "The solution itself came to 3.43 W/(m K), as a mean over directions. That and the figures below may be far off, and count as no values. In our tests, crystals that were too anharmonic mostly came out at 0.4 to 0.9 times their measured conductivities, but CuI at 4 times. The force constants were fitted to the forces in 140 randomly displaced supercells, without the long-range forces of Born charges, which couldn't be calculated.", "By direction, the solution came to 3.46 W/(m K) in the plane of a and b, and 3.35 along c.", "The heat capacity is 1.38 MJ/(m³ K). In displacements as large as classical thermal motion's, the cubic forces are 32% of the harmonic ones. The strongest bonds set that figure, which says little of a loosely held atom. Over all the modes, most of which carry little heat, the phonons' widths are on average 3.9% of their frequencies, and would be 2.0% without four-phonon scattering. Four-phonon collisions make 30% of the scattering of those that carry the heat.", "Half of the heat is carried by phonons below 30 cm⁻¹, and nine tenths below 68, in a spectrum that reaches 181. Half is carried by free paths of over 63 nm, in modes that hold 1.00% of the heat capacity. Half is carried by phonons that are faster than 1.9 km/s, and half by those that live longer than 32 ps. These medians follow whichever modes still carry the heat, so more scattering can raise them.", "By frequency, 29% of the heat is carried below 20 cm⁻¹, and from there, in steps of 10 cm⁻¹, the shares are 21, 22, 8, 6, 5, 3 and 2%, with 4% above 90. By branch, counted from the lowest at each wavevector, the first 6 carry 28, 27, 21, 2, 2 and 4%, and the other 18 together 16%.", "These are the 8 modes with the largest shares of the heat on this mesh of 1,210 wavevectors, each with its number of equivalent wavevectors, its frequency, speed and lifetime, and their joint share: branch 3 at q = (1/11, 0, 0), ×4, 17 cm⁻¹, 3.4 km/s, 130 ps, 4.5%; branch 3 at q = (1/11, 0, 1/5), ×8, 27 cm⁻¹, 3.6 km/s, 46 ps, 3.3%; branch 2 at q = (1/11, 0, 1/5), ×8, 16 cm⁻¹, 2.1 km/s, 100 ps, 2.6%; branch 1 at q = (1/11, 0, 1/5), ×8, 10 cm⁻¹, 1.4 km/s, 200 ps, 2.3%; branch 1 at q = (1/11, 0, 0), ×4, 11 cm⁻¹, 2.1 km/s, 160 ps, 2.2%; branch 3 at q = (1/11, 1/11, 1/5), ×8, 34 cm⁻¹, 3.7 km/s, 32 ps, 2.2%; branch 2 at q = (1/11, 0, 0), ×4, 11 cm⁻¹, 2.1 km/s, 150 ps, 2.1%; branch 3 at q = (1/11, 1/11, 0), ×4, 26 cm⁻¹, 3.6 km/s, 58 ps, 2.0%. The modes nearest Γ also stand for the longer waves that the mesh misses, so their shares, and those of the lowest frequencies, depend on the mesh. The four-phonon rates are sampled at random, so the lifetime and share of a mode that is scattered mostly that way can be far off.", "It would be 46% higher without four-phonon scattering, the same with one isotope of each element, and the same by relaxation times, which treat every collision as resisting the flow. Tunnelling between modes gives 5% of it, or 0.16 W/(m K), which is left out of the shares of the heat above. Tunnelling isn't calculated again for any figure in grains, with one isotope or without four-phonon scattering. Our own correction for the longest sound waves, which phono3py's mesh samples poorly, gives 11% of the conductivity. In grains of 100 nm, whose walls scatter every phonon, it is 2.07 W/(m K), or 60% as much.", "A separate calculation of its harmonic spectrum, by frozen waves, found no imaginary mode at its own wavevectors."]}, "run_times": {"this_property": ["Drawing of randomly displaced supercells: 2 s on 4 vCPUs (Intel Xeon).", "r²SCAN+rVV10 single point, 128 runs: from 21 s (24 atoms, 12 k-points) to 2.3 min (40 atoms, 9 k-points) on 16 vCPUs, summing to 1.7 h.", "r²SCAN+rVV10 single point, 16 runs (24 atoms, 9 k-points): 60 to 95 s each on 4 vCPUs (AMD EPYC), summing to 20 min.", "r²SCAN DFPT permittivity and Born charges with their ground state (8 atoms, 144 k-points, 1,152-point k-mesh for the field's response in a reduced basis): 4.0 min on 16 vCPUs (Intel Xeon).", "r²SCAN DFPT permittivity and Born charges with their ground state (8 atoms, 800 k-points, 1,600-point k-mesh for the field's response in a reduced basis): 13 min on 32 vCPUs (AMD EPYC).", "phono3py and FourPhonon, phonon Boltzmann transport with three-phonon scattering and randomly sampled four-phonon processes, after a fit of force constants to given forces (8 atoms, 1,210 three-phonon q-points): 9.3 min on 16 vCPUs (AMD EPYC).", "Together these used 39 vCPU-hours."]}}